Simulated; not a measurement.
{"formula": "AgInTe2", "space_group": "I-42d", "property": "point defect", "of": {"defect": "Mg on In's site"}, "method": {"name": "HSE06 supercell at one k-point, with the atoms held where r²SCAN+rVV10 left them after a search in PBEsol, and corrected for its size", "program": "VASP 6.6.1, with our DFT code for the band gap and the permittivities, and pydefect 0.10.1 for the correction", "known_error": "Only two deep acceptors' levels were checked, which were 0.06 and 0.13 eV deeper than measured."}, "notes": ["Charges from +1 to −1 were calculated, in a supercell of 48 atoms whose images lie 12.1 Å apart. There, at one mean-value k-point, away from Γ, VASP relaxed six defect structures with PBEsol, and then, with r²SCAN+rVV10, the best at each charge that the defect held. A relaxation stops, often at its first step in the second functional, once it is predicted to gain under 4 meV more in the first or 8 meV in the second, and that gain is counted. One that runs out of steps may have up to 50 meV left. The size correction (after Kumagai and Oba) uses a static permittivity of 11.9 to 12.6 by axis.", "Only the nearest neighbours are listed, so longer bonds may be left out.", "A shallow level's depth isn't the hybrid's own, since the model takes its mass and permittivity from the study in r²SCAN.", "The remaining notes are on the crystal's structure and ground state.", "r²SCAN+rVV10 puts Cu's and Ag's filled d levels too high, so such a compound's gap is typically 0.6 to 1.1 eV too narrow, and can close.", "With spin–orbit coupling a gap in r²SCAN+rVV10 is usually too narrow, so it needn't be nearer the real one than the gap without."], "caution": "Some of these results are doubtful; see the notes after them.", "values": {"host_band_gap_eV": 0.99, "stable_charges": [0, -1], "transition_levels": [{"charges": "0/-1", "above_valence_band_eV": 0.03, "below_conduction_band_eV": 0.96, "kind": "shallow acceptor"}]}, "structure": {"cell": {"a": 6.476, "c": 12.758}, "sites": [["Ag", "4a", 0, 0, 0], ["In", "4b", 0, 0, 0.5], ["Te", "8d", 0.2457, 0.25, 0.125]], "relaxed_in": "r²SCAN+rVV10", "starting_structure": "a measured one from the Crystallography Open Database"}, "ground_state": {"method": "r²SCAN+rVV10", "program": "our DFT code", "energy_above_hull_meV_per_atom": 0, "magnetic_order": "none"}, "notes_on_the_results": {"notes": ["VASP then ran HSE06 on two of the defect's structures and on the perfect cell, with the atoms held. Those are the states that were stable in r²SCAN or might become so, and the hybrid hasn't tested any other charge. The valence-band top is the perfect cell's highest level, moved by r²SCAN's step from its k-point to the true top, and the gap of 1.0 eV is HSE06's by our DFT code. These values leave out spin–orbit coupling, which narrows the ground state's gap by 0.19 eV.", "As the Fermi level rises through the gap, the defect's charge goes from 0 to −1. (0/−1) is shallow: no deeper state of its hole was found, and a hydrogen-like model with a calculated band mass of 0.3 free-electron masses binds it by roughly 0.028 eV. No positive state was found to be stable in the gap.", "Counting from the valence-band top, the study from r²SCAN+rVV10's energies, in the same gap, has (0/−1) shallow, about 0.028 eV from the valence-band top by a hydrogen-like model.", "At a charge of −1, it has 4 Te at 2.77 Å, where In had 4 Te at 2.81 Å.", "In HSE06 some of the charge is in a band at a charge of 0, so that state is left out.", "These further numbers aren't settled. A state at a charge of 0 isn't counted, since some of the charge is in a band. If it is counted, then by HSE06's own states, at 0 and −1, (0/−1) lies 0.03 eV above the valence-band top. The energy of so spread a hole depends on the cell. At its one k-point, the perfect crystal's highest filled level lies 0.20 eV below the valence-band top, and the hole gains up to 0.08 eV by exchange with itself."]}, "run_times": {"this_property": ["Our DFT code, r²SCAN single point, 2 runs (8 atoms): 7 s (32 k-points) and 9 s (147 k-points) on 4 vCPUs (Intel Xeon 6975P-C).", "Our DFT code, r²SCAN single point with band energies, 3 runs (8 atoms): from 8 s (5×5×5 k-mesh, bands at 3 k-points) to 17 s (5×5×5 k-mesh, bands at 61 k-points) on 4 vCPUs, summing to 37 s.", "Our DFT code, HSE06 single point, 2 runs (8 atoms, 75 k-points): 43 to 45 s each on 16 vCPUs (AMD EPYC).", "Our DFT code, r²SCAN DFPT Γ-point phonons, permittivity and Born charges with their ground state (8 atoms, 147 k-points, 147-point k-mesh for the density and further k-points of its own for the field's response): 68 s on 16 vCPUs (AMD EPYC).", "pydefect, finite-size charge corrections, 6 runs: 2 to 3 s each on 4 vCPUs (AMD EPYC), summing to 17 s.", "Its runs, timed or not, include those on the perfect crystal, and the semilocal search for the defect's structures."]}}